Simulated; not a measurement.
{"formula": "AlW4Se8", "space_group": "F-43m", "property": "relaxed structure and formation energy", "method": {"name": "r²SCAN", "program": "our DFT code", "known_error": "On compounds other than oxides and halides in our tests, it missed measured formation enthalpies by 0.06 eV per atom and volumes by 1.6% on average. Its competing phases and elements may have used any of our builds. Put on one zero, their energies agreed within 0.13 meV per atom in nine of ten, but about one magnetic run in fifty ended in another state."}, "notes": ["A learned potential took the relaxation's first steps, and DFT finished it. No distortion of lower symmetry was looked for, except any that an order of spins or orbitals brings, so the crystal may be unstable against one.", "The values with spin–orbit coupling rest on a further run, with no atom moved and the spins started along c. All the others leave it out. In our tests on six compounds, our DFT code and VASP differed by 0.01 eV per atom on average in the coupling's effect on the formation energy.", "The hull is built from a list of measured and predicted phases of these elements, in the same method. Most of those were relaxed by a learned potential and then loosely by DFT, which in a few left the potential's cell as it was.", "In our tests the cohesive energies of 22 transition metals missed by 0.4 eV per atom on average, and a compound carries its elements' errors in proportion.", "A label such as Se1 counts that element's sites, in the structure's order.", "The formation energy is relative to fcc Al, bcc W and trigonal Se.", "Our list of phases has no other structure of this formula, so none was compared.", "With spin–orbit coupling a gap in r²SCAN is usually too narrow, so it needn't be nearer the real one than the gap without.", "r²SCAN can choose the wrong magnetic order, or give one to a crystal that really has none."], "caution": "Some of these results are doubtful; see the notes after them.", "values": {"formation_energy_eV_per_atom": -0.574, "energy_above_hull_meV_per_atom": 79, "cohesive_energy_eV_per_atom": 4.86, "band_gap_eV": 0.37, "gap_is_direct": false, "least_direct_gap_eV": 0.49, "density_g_per_cm3": 8.63, "volume_Å3_per_atom": 20.63, "magnetic_order": "ferromagnetic", "kind_of_order_is_decided_in_this_method": true, "net_moment_μB_per_formula_unit": 1.0, "formation_energy_with_spin_orbit_eV_per_atom": -0.558, "band_gap_with_spin_orbit_eV": 0.21, "dimensions_of_bonding": 3, "is_polar": false, "nearest_neighbours_Å": {"Al–Se": 2.41, "W–Se": 2.47}, "neighbours": {"Al": "4 Se at 2.41 Å [AlSe₄ tetrahedron]", "W": "6 Se (3 at 2.47 and 3 at 2.77 Å) and 3 W at 2.86 Å [WSe₆ octahedron, uneven bonds, angles 73 to 106°]", "Se1": "1 Al at 2.41 Å and 3 W at 2.77 Å", "Se2": "3 W at 2.47 Å"}, "lowest_mixture_of_other_formulas": [{"formula": "WSe2", "space_group": "P6_3/mmc", "share_of_atoms": 0.75, "formation_energy_eV_per_atom": -0.613, "structure_is_from": "the Materials Project"}, {"formula": "Al2Se3", "space_group": "Cc", "share_of_atoms": 0.192, "formation_energy_eV_per_atom": -1.006, "structure_is_from": "the Materials Project"}, {"formula": "W", "share_of_atoms": 0.058}], "energy_above_that_mixture_meV_per_atom": 79}, "structure": {"cell": {"a": 10.236}, "sites": [["Al", "4a", 0, 0, 0], ["W", "16e", 0.4012, 0.4012, 0.4012], ["Se", "16e", 0.1357, 0.1357, 0.1357], ["Se", "16e", 0.6365, 0.6365, 0.6365]], "relaxed_in": "r²SCAN", "before_relaxation": {"source": "a guess, made by putting other elements into a structure that a learned potential had relaxed, and scaling its cell", "space_group": "F-43m", "cell": {"a": 10.265}, "sites": [["Al", "4a", 0, 0, 0], ["W", "16e", 0.4008, 0.4008, 0.4008], ["Se", "16e", 0.1362, 0.1362, 0.1362], ["Se", "16e", 0.6362, 0.6362, 0.6362]]}}, "notes_on_the_results": {"notes": ["Through its 4 Se, Al shares corners with 12 W. Through its 6 Se, W shares edges with 6 W, and corners with 3 Al.", "A distortion to a lower symmetry strains the crystal by up to 1.3% and shifts atoms by up to 0.07 Å, which is averaged out in the structure that is given. Before that averaging, 3/4 of W has 6 Se at 2.46 to 2.77 Å and 1/4 has 6 Se (3 at 2.48 and 3 at 2.80 Å).", "The band gap runs from the top of the valence bands at X in the majority spin to the bottom of the conduction bands at Γ in the other. The least direct gap within one spin lies at L.", "In r²SCAN, a gap as narrow as this crystal's is often half the real one, or less."]}, "run_times": {"relaxation_and_ground_state": ["The learned potential PET-MAD, first guess at the structure, which DFT may not use (13 atoms): 13 s on 4 vCPUs (AMD EPYC).", "Our DFT code, r²SCAN single point, 23 runs: from 14 s (13 atoms, 4×4×4 k-mesh, spin-polarised) to 79 s (13 atoms, 5×5×5 k-mesh, spin-polarised, light settings) on 4 vCPUs (Intel Xeon), summing to 13 min.", "Our DFT code, r²SCAN single point, 4 runs (26 atoms, spin-polarised): from 20 s (64 k-points, light settings) to 37 s (108 k-points) on 16 vCPUs (Intel Xeon), summing to 99 s.", "Our DFT code, r²SCAN relaxation, 2 runs (13 atoms, spin-polarised): 33 s (4×4×4 k-mesh, 9 steps) and 37 s (5×5×5 k-mesh, 5 steps) on 16 vCPUs (Intel Xeon).", "Our DFT code, r²SCAN single point with band energies, 2 runs (13 atoms, 175 k-points, spin-polarised): 37 s (bands at 25 k-points) and 39 s (bands at 61 k-points) on 16 vCPUs (Intel Xeon).", "Our DFT code, r²SCAN single point with band energies (13 atoms, 50 k-points, bands at 9 k-points, spin-polarised): 33 s on 4 vCPUs (Intel Xeon).", "Our DFT code, r²SCAN+SOC single point with band energies, 2 runs (13 atoms, 50 k-points): 50 s (bands at 9 k-points) and 80 s (with a search for the band edges over many further k-points) on 16 vCPUs (Intel Xeon).", "Together these used 2.6 vCPU-hours."]}}